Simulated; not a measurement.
{"formula": "Ti5CuZn2", "space_group": "I4/mmm", "property": "magnetic ordering temperature, exchange couplings and magnons", "method": {"name": "r²SCAN linear response, with a classical Monte Carlo", "program": "The DFT code and UppASD 6.0.2"}, "notes": ["The spins are turned slightly, with all the electrons free to relax, and the energy is mapped on E = −Σ J e·e over pairs of unit vectors, so a positive J favours parallel spins.", "The model leaves out anisotropy, which can hold a collinear order against a small gain.", "The Curie–Weiss temperature is much rougher than an ordering temperature, and can have the wrong sign where couplings compete.", "A coupling's neighbours are the number of such pairs that an atom of its first site has, on average.", "An element's sites are numbered as they come in the structure.", "The remaining notes are on the crystal's structure and ground state.", "r²SCAN can give a metal moments that are too large, or that the real one lacks, and can choose the wrong order."], "caution": "Some of these results are doubtful; see the notes after them.", "values": {"neel_temperature_K": null, "mean_field_temperature_K": null, "curie_weiss_temperature_K": 129, "model_keeps_the_order": false, "magnon_bandwidth_meV": null, "mean_spins_with_what_they_induce_μB": {"Ti1": 0.56, "Ti2": 0.94}, "chief_couplings": [{"pair": "Ti2–Ti2", "distance_Å": 2.78, "neighbours": 4, "spins": "parallel", "J_meV": 16.3}, {"pair": "Ti2–Ti2", "distance_Å": 3.93, "neighbours": 2, "spins": "parallel", "J_meV": -3.0}, {"pair": "Ti2–Ti2", "distance_Å": 3.93, "neighbours": 2, "spins": "parallel", "J_meV": -1.8}, {"pair": "Ti2–Ti2", "distance_Å": 3.96, "neighbours": 1, "spins": "opposed", "J_meV": 3.9}, {"pair": "Ti2–Ti2", "distance_Å": 4.12, "neighbours": 1, "spins": "parallel", "J_meV": 0.7}, {"pair": "Ti2–Ti2", "distance_Å": 4.84, "neighbours": 4, "spins": "opposed", "J_meV": -4.6}, {"pair": "Ti2–Ti2", "distance_Å": 4.97, "neighbours": 4, "spins": "parallel", "J_meV": 1.3}, {"pair": "Ti2–Ti2", "distance_Å": 5.55, "neighbours": 4, "spins": "parallel", "J_meV": -2.7}, {"pair": "Ti1–Ti2", "distance_Å": 2.85, "neighbours": 8, "spins": "parallel", "J_meV": 1.3}, {"pair": "Ti1–Ti2", "distance_Å": 4.85, "neighbours": 16, "spins": "parallel", "J_meV": -0.7}, {"pair": "Ti1–Ti1", "distance_Å": 3.93, "neighbours": 4, "spins": "parallel", "J_meV": -1.8}]}, "structure": {"cell": {"a": 3.928, "c": 16.167}, "sites": [["Ti", "2a", 0, 0, 0], ["Ti", "8g", 0, 0.5, 0.1275], ["Cu", "2b", 0, 0, 0.5], ["Zn", "4e", 0, 0, 0.2512]], "relaxed_in": "r²SCAN", "starting_structure": "a calculated one from the Alexandria database"}, "ground_state": {"method": "r²SCAN", "program": "dft", "energy_above_hull_meV_per_atom": 72, "magnetic_order": "antiferromagnetic"}, "notes_on_the_results": {"notes": ["In this calculation it is a metal. The moment on Cu (0.14 μB) counts as induced, and not as a spin. Induced moments are by Hirshfeld's partitioning.", "All of one atom's couplings add up to: Ti1 +20.0, Ti2 +53.0 meV. In such a sum each counts as positive where it favours this order. The model fades them out between 12 and 24 Å, and each sum is of the faded ones, though the chief couplings are given whole. Couplings that aren't listed change these sums markedly. In the model, parallel spins lie 10 meV per spin above this order, with the structure held.", "Cooled in UppASD, the model ends in a spiral or canted state, 2.3 meV per spin below this order. That gain is 8.9% of the cooled state's energy. In that state the Ti2–Ti2 pairs at 2.78 Å that are parallel in this order have a mean cosine of +0.71, and the Ti2–Ti2 pairs at 5.55 Å that are parallel in this order have a mean cosine of 0.00.", "In a classical Monte Carlo (UppASD) the cooled state orders at 113 K, against 220 K in mean field. Since that state isn't the collinear order that was calculated, neither of its temperatures is given as a value. Couplings from small turns may not hold so far from the calculated order, so they suggest only that turning some spins would lower it. Moments this small change their size as they turn, which the model leaves out, so the temperatures may be wrong by a factor of two or more.", "The response is on a k-mesh of 507 points, with a smearing of 0.1 eV.", "A metal's distant couplings converge slowly. In our test on 142 metals of up to 16 atoms, by the force theorem, a k-mesh 1.5 times as fine, with the couplings faded out by 36 Å, changed the mean-field temperature by a median 1%. It changed those stiffnesses and magnon speeds that we would give as values by a median 3%, and one in ten by over 14%, and it reversed the order's stability against small turns in 9 of the metals."]}, "run_times": {"this_property": ["r²SCAN single point (16 atoms, 64 k-points, spin-polarised, light settings): 26 s on 4 vCPUs (Intel Xeon).", "r²SCAN single point with exchange couplings (16 atoms, 507 k-points, spin-polarised): 14 min on 16 vCPUs (Intel Xeon).", "UppASD, classical Heisenberg Monte Carlo temperature scan with the model's ground state (10 spins and 11,642 couplings per cell, supercells of some thousands of spins): 21 min on 4 vCPUs (AMD EPYC).", "Together these used 5.3 vCPU-hours."]}}